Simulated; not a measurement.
{"formula": "Mn3CoP4", "space_group": "Pm", "property": "electric field gradients and quadrupole couplings", "method": {"name": "r²SCAN", "program": "dft", "known_error": "In our tests on 74 crystals, none a known magnet or with a U, 83 quadrupole couplings lay typically 10% from the measured ones, but small ones can be far off, and in four salts with nearly degenerate d orbitals Fe's Mössbauer splittings were mostly 1.6 to 3 times too large."}, "notes": ["The gradients are for atoms at rest. Vzz is the tensor's principal value of largest size. A coupling is the size of eQVzz/h, for the isotope's tabulated quadrupole moment Q (Stone, IAEA, INDC(NDS)-0833, 2021). A site's number counts its element's sites in the structure's order.", "The gradients are those of the magnetic state, whose order, uneven filling of the orbitals or slight distortion can give a site a gradient or an asymmetry that the structure's symmetry forbids. Where it makes a site's atoms differ, the largest is given. An NQR line leaves out the hyperfine field of that order, which would split it.", "The remaining notes are on the crystal's structure and ground state.", "r²SCAN puts the magnetic metals Cr, Fe and Co too low in energy beside many of their compounds, so one that has been made can seem unstable, most of all where that element is among its competing phases.", "r²SCAN can give a metal moments that are too large, or that the real one lacks, and can choose the wrong order."], "caution": "Some of these results are doubtful; see the notes after them.", "values": {"sites": {"Mn1": {"Vzz_1e21_V_per_m2": 3.13, "asymmetry": 0.45, "isotope": "55Mn", "quadrupole_coupling_size_MHz": 25.0, "highest_NQR_line_MHz": 7.23}, "Mn2": {"Vzz_1e21_V_per_m2": -3.9, "asymmetry": 0.52, "isotope": "55Mn", "quadrupole_coupling_size_MHz": 31.1, "highest_NQR_line_MHz": 8.91}, "Mn3": {"Vzz_1e21_V_per_m2": -3.92, "asymmetry": 0.78, "isotope": "55Mn", "quadrupole_coupling_size_MHz": 31.3, "highest_NQR_line_MHz": 8.57}, "Co": {"Vzz_1e21_V_per_m2": 1.34, "asymmetry": 0.39, "Vzz_axis": "at 74° to its shortest bond (to P)", "isotope": "59Co", "quadrupole_coupling_size_MHz": 13.6, "highest_NQR_line_MHz": 2.87}, "P1": {"Vzz_1e21_V_per_m2": 3.13, "asymmetry": 0.96}, "P2": {"Vzz_1e21_V_per_m2": -4.77, "asymmetry": 0.6}, "P3": {"Vzz_1e21_V_per_m2": -2.65, "asymmetry": 0.68}, "P4": {"Vzz_1e21_V_per_m2": -5.4, "asymmetry": 0.98}}}, "structure": {"cell": {"a": 5.173, "b": 3.235, "c": 5.778, "beta": 90.59}, "sites": [["Mn", "1a", 0, 0, 0], ["Mn", "1a", 0.4899, 0, 0.9027], ["Mn", "1b", 0.0003, 0.5, 0.3937], ["Co", "1b", 0.501, 0.5, 0.5022], ["P", "1a", 0.3122, 0, 0.2837], ["P", "1a", 0.7993, 0, 0.6231], ["P", "1b", 0.1883, 0.5, 0.7672], ["P", "1b", 0.6842, 0.5, 0.1345]], "relaxed_in": "r²SCAN", "starting_structure": "a calculated one from the Materials Project"}, "ground_state": {"method": "r²SCAN", "program": "dft", "energy_above_hull_meV_per_atom": 25, "magnetic_order": "antiferromagnetic"}, "notes_on_the_results": {"notes": ["By Löwdin's projections, Co's d orbitals hold 8.00 electrons, and dxy + dx²−y² − (dxz + dyz)/2 − dz² is +0.07, with z along the axis of Vzz. These counts move charge from anions to cations, so they compare only between sites with like neighbours, and to about 0.03 electron. A positive imbalance makes Vzz more positive, but uneven p orbitals, which aren't counted, often outweigh it.", "At Mn1, Mn2, Mn3, P1, P2, P3 and P4, a coarser mesh of k-points may change the gradient by up to a quarter, or by 0.04 × 10²¹ V/m² where it is small.", "Where the asymmetry is near 1, Vzz's sign and axis say little.", "The remaining notes are on the crystal's structure and ground state.", "Against the structure on which the magnetic orders were first compared, the lowest one's relaxation strains the crystal by up to 1.3% and shifts atoms by up to 0.05 Å."]}, "run_times": {"this_property": ["r²SCAN single point with electric field gradients, 2 runs (16 atoms, spin-polarised): 51 s (450 k-points) and 91 s (936 k-points) on 16 vCPUs (AMD EPYC).", "r²SCAN single point (16 atoms, 450 k-points, spin-polarised): 63 s on 16 vCPUs (AMD EPYC).", "Together these used 55 vCPU-minutes."]}}